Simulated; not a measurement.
{"formula": "CdCO3", "space_group": "R-3c", "property": "relaxed structure and ground state", "method": {"name": "revPBE", "program": "dft", "in_general": "The crystal is relaxed with density functional theory in a plane-wave PAW code, using revPBE, a GGA functional, with spin. DFT starts from a learned potential's guess (PET-MAD or PET-OMat) where that lies near the starting structure, and from the starting structure too where the guess goes far. A few collinear magnetic orders are tried wherever a moment survives, and the relaxation keeps the starting symmetry unless such an order lowers it. All this is at 0 K, for perfectly ordered crystals, without zero-point energy, spin–orbit coupling, a Hubbard U or long-range dispersion forces."}, "structure": {"cell": {"a": 5.034, "c": 16.988}, "sites": [["Cd", "6b", 0, 0, 0], ["C", "6a", 0, 0, 0.25], ["O", "18e", 0.2583, 0, 0.25]], "relaxed_in": "revPBE", "starting_structure": "a measured one from the Crystallography Open Database", "before_relaxation": {"space_group": "R-3c", "cell": {"a": 4.92, "c": 16.298}, "sites": [["Cd", "6b", 0, 0, 0], ["C", "6a", 0, 0, 0.25], ["O", "18e", 0.2614, 0, 0.25]]}}, "values": {"volume_Å3_per_atom": 12.43, "density_g_per_cm3": 4.61, "formation_energy_eV_per_atom": -1.237, "band_gap_eV": 2.56, "least_direct_gap_eV": 3.52, "magnetic_order": "none"}, "measured": ["Measured at an unlisted temperature: a = 4.920 Å and c = 16.298 Å (American Mineralogist 46, 1283, 1961; COD 9000100). The relaxed volume is 9.1% larger. In the measured cell, the relaxed fractional coordinates put every atom within 0.02 Å of its measured place."], "notes_on_the_results": {"notes": ["Relaxed CdCO₃: space group R-3c, 10 atoms in the primitive cell, 12.43 Å³ per atom, 4.61 g/cm³", "Neighbours: Cd has 6 O at 2.37 Å [CdO₆ octahedron]. C has 3 O at 1.30 Å. O has 1 C at 1.30 Å and 2 Cd at 2.37 Å.", "Formation energy: −1.237 eV per atom, from hcp Cd (space group P6_3/mmc), graphite (space group P6_3/mmc) and O₂ molecules.", "Magnetism: no moments survive from a start with parallel spins.", "Band gap (revPBE): 2.56 eV, indirect, from the zone-boundary point k = (0, 0.5, 1) to Γ. The least direct gap is 3.52 eV, at a point near k = (0.06, 0.05, 0). Here k is in the reciprocal axes of the conventional cell."]}, "run_times": {"this_calculation": ["revPBE single point, 2 runs (10 atoms): 3 s (320 k-points) and 7 s (108 k-points, spin-polarised) on 4 vCPUs (AMD EPYC).", "revPBE relaxation (10 atoms, 108 k-points, 7 steps): 12 s on 4 vCPUs (AMD EPYC).", "revPBE single point with band energies, 4 runs (10 atoms, 108 k-points): from 1 s (bands at 11 k-points) to 5 s (bands at 65 k-points) on 4 vCPUs (AMD EPYC), summing to 12 s.", "Together these used 2.3 vCPU-minutes."]}}